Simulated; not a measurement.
{"formula": "Ca2SiO4", "space_group": "P2_1/c", "property": "point defect", "of": {"defect": "As on Si's site"}, "method": {"name": "HSE06 supercell at one k-point, with the atoms held where r²SCAN left them after a search in PBEsol, and corrected for its size", "program": "VASP 6.6.1, with our DFT code for the band gap and the permittivities, and pydefect 0.10.1 for the correction", "known_error": "Twenty donors' levels were 0.13 eV from measured ones on average, but the eight deeper than 0.1 eV were 0.3 off and the worst 1.2."}, "notes": ["Charges from +1 to −1 were calculated, in a supercell of 112 atoms whose images lie 11.5 Å apart. There, at one mean-value k-point, away from Γ, VASP relaxed ten defect structures with PBEsol, and then, with r²SCAN, the best at each charge that the defect held. A relaxation stops, often at its first step in the second functional, once it is predicted to gain under 4 meV more in the first or 8 meV in the second, and that gain is counted. One that runs out of steps may have up to 50 meV left. The size correction (after Kumagai and Oba) uses a static permittivity of 11.0 to 13.6 by axis.", "Only the nearest neighbours are listed, so longer bonds may be left out.", "The remaining notes are on the crystal's structure and ground state.", "A real form can lie above another if it is made at high pressure or temperature. DFT can also misrank two forms, as r²SCAN puts rutile above anatase, and hcp Co above bcc.", "The gap in r²SCAN is typically 20 to 30% too narrow, by our tests."], "caution": "Some of these results are doubtful; see the notes after them.", "structure": {"cell": {"a": 5.505, "b": 6.738, "c": 10.387, "beta": 117.03}, "sites": [["Ca", "4e", 0.017, 0.0023, 0.2985], ["Ca", "4e", 0.2952, 0.6562, 0.5688], ["Si", "4e", 0.3494, 0.2184, 0.5817], ["O", "4e", 0.1499, 0.1679, 0.1375], ["O", "4e", 0.2752, 0.1704, 0.9271], ["O", "4e", 0.2755, 0.5138, 0.0583], ["O", "4e", 0.3287, 0.7501, 0.3066]], "relaxed_in": "r²SCAN", "starting_structure": "a measured one from the Crystallography Open Database"}, "values": {"host_band_gap_eV": 6.64, "stable_charges": [1, -1], "transition_levels": [{"charges": "+1/-1", "above_valence_band_eV": 3.91, "below_conduction_band_eV": 2.73}]}, "ground_state": {"method": "r²SCAN", "program": "our DFT code", "energy_above_hull_meV_per_atom": 14, "magnetic_order": "none"}, "notes_on_the_results": {"notes": ["VASP then ran HSE06 on three of the defect's structures and on the perfect cell, with the atoms held. Those are the states that were stable in r²SCAN or might become so, and the hybrid hasn't tested any other charge. The valence-band top is the perfect cell's highest level, moved by r²SCAN's step from its k-point to the true top, and the gap of 6.6 eV is HSE06's by our DFT code.", "As the Fermi level rises through the gap, the defect's charge goes from +1 to −1. (+1/−1) lies 3.91 eV above the valence-band top and 2.73 eV below the conduction-band bottom. It takes more than one electron at once (negative U), and there the charge 0 lies 0.54 eV higher.", "Counting from the valence-band top, the study from r²SCAN's energies, in the same gap, has (+1/−1) at 3.83 eV.", "At a charge of +1, it has 4 O at 1.67 to 1.71 Å, where Si had 4 O at 1.61 to 1.65 Å. At a charge of −1, it has 3 O at 1.73 to 1.80 Å, where Si had 4 O at 1.61 to 1.65 Å (of which 1 O is now 3.01 Å away), and lies 1.0 Å off the site.", "HSE06 often makes so wide a gap too narrow, by a few tenths of an eV or, in the widest, by over 2 eV, so levels may lie further from one edge or both than is given, and one just inside the true gap may be missed.", "The remaining notes are on the crystal's structure and ground state.", "The crystal lies 14 meV per atom above another structure of this formula, a measured one (COD 9014595) in space group Pnma."]}, "run_times": {"this_property": ["Our DFT code, r²SCAN single point (28 atoms, 30 k-points): 12 s on 4 vCPUs (AMD EPYC).", "Our DFT code, HSE06 single point (28 atoms, 18 k-points): 55 s on 16 vCPUs (AMD EPYC).", "Our DFT code, r²SCAN single point with band energies (28 atoms, 72 k-points, bands at 4 k-points): 8 s on 16 vCPUs (AMD EPYC).", "Our DFT code, r²SCAN DFPT Γ-point phonons, permittivity and Born charges with their ground state (28 atoms, 30 k-points, further k-points of its own for the field's response): 61 s on 16 vCPUs (AMD EPYC).", "pydefect, finite-size charge corrections, 11 runs: 2 to 3 s each on 4 vCPUs, summing to 23 s.", "Its runs, timed or not, include those on the perfect crystal, and the semilocal search for the defect's structures."]}}